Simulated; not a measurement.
{"formula": "CuHfNS", "space_group": "R-3m", "property": "refractive index and optical absorption", "method": {"name": "r²SCAN by independent particles, moved to HSE06's gap, without excitons, local fields, phonons or spin–orbit coupling", "program": "dft", "known_error": "In our tests on 54 crystals with direct gaps over 1.2 eV, it missed the refractive index measured below the gap by 3% on average, while Abbe numbers were about a quarter too high, and absorption near the edge was often only half the measured."}, "notes": ["The onsets share the error of HSE06's gap. In our tests on nine compounds of Cu with an early transition metal, HSE06 was usually too wide, by 0.3 eV on average, and in two such oxides of Ag it was within 0.25.", "Coordinates of k are in the reciprocal axes of the conventional cell.", "The remaining notes are on the crystal's structure and ground state.", "r²SCAN puts Cu's and Ag's filled d levels too high, so such a compound's gap is typically 0.6 to 1.1 eV too narrow, and can close."], "caution": "Some of these results are doubtful; see the notes after them.", "structure": {"cell": {"a": 3.634, "c": 29.394}, "sites": [["Cu", "6c", 0, 0, 0.1908], ["Hf", "6c", 0, 0, 0.377], ["N", "6c", 0, 0, 0.3042], ["S", "6c", 0, 0, 0.1084]], "relaxed_in": "r²SCAN", "starting_structure": "a calculated one from the Alexandria database"}, "values": {"refractive_index_at_long_wavelengths": 2.8, "electronic_permittivity": 7.82, "refractive_index_at_589_nm": 2.96, "refractive_index_at_589_nm_by_polarisation": {"across c": 2.89, "along c": 3.08}, "birefringence_at_long_wavelengths": 0.155, "birefringence_at_589_nm": 0.188, "abbe_number": null, "onset_of_direct_absorption_at_1_per_μm_eV": 3.45, "onset_above_band_gap_eV": 1.62, "onset_of_direct_absorption_at_10_per_μm_eV": 3.59, "direct_absorption_at_589_nm_per_μm": 0, "efficiency_of_an_ideal_solar_cell_0.5_μm_thick_by_direct_absorption_percent": 1.4}, "ground_state": {"method": "r²SCAN", "program": "dft", "energy_above_hull_meV_per_atom": 58, "magnetic_order": "none"}, "notes_on_the_results": {"notes": ["Every transition is moved up by 1.12 eV, which makes the least direct gap 2.87 eV, as in HSE06. The band gap in HSE06 is 1.83 eV, and without phonons nothing is absorbed between the two.", "The transition across r²SCAN's least direct gap, at a point near k = (0.33, 0.33, 0.01), is weak: its Kane energy 2|p|²/m is 0.03 eV, as a mean over polarisations (0.02 across c and 0.05 along c). The first transition at that point whose mean Kane energy is 1 eV or more lies 2.71 eV higher.", "Direct absorption that is under 1 per μm, but can still matter in a thick piece, begins at the least direct gap of 2.87 eV.", "Some polarisation reaches 1 per μm at 3.36 eV, and at 3.46 eV all of them do, a spread of 0.10 eV. By axis, it is first reached at 3.46 eV across c and 3.36 eV along c.", "Up to 10 eV, the mean ε₂, smoothed by 0.1 eV, has 5 peaks, of which the lowest in energy and the most prominent are 9.8 at 4.8 eV, 12 at 5.4 eV, 9.8 at 6.3 eV and 9.7 at 7.2 eV.", "The mean index rises by 0.1387 from 656 to 486 nm, for an Abbe number of 14.1, which doesn't count, since with phonons the crystal would absorb some of that light across its indirect gap.", "Sunlight (AM1.5G) offers 18.7 mA/cm² above the band gap of 1.83 eV, of which a film 500 nm thick on a mirror, with no reflection at its front, absorbs 1.0 by direct transitions. With only the radiative loss of a perfect absorber with that gap, a film's efficiency would be 1.4%. With so indirect a gap a real film also absorbs with a phonon's help, as silicon does, and could be far more efficient.", "Spin–orbit coupling, which is left out, narrows the least direct gap by 0.05 eV, and may move the onsets by as much."]}, "run_times": {"this_property": ["HSE06 single point with band energies (8 atoms, 169 k-points, bands at 6 k-points): 39 s on 16 vCPUs (Intel Xeon).", "r²SCAN single point with independent-particle optics (8 atoms, 169 k-points, 91 bands, k·p interpolation between the k-points): 67 s on 4 vCPUs (Intel Xeon).", "r²SCAN single point with independent-particle optics (8 atoms, 169 k-points, 1 k-point for the optics, 23 empty bands): 21 s on 4 vCPUs (Intel Xeon).", "Together these used 16 vCPU-minutes."]}}